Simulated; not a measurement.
{"formula": "In3GaN4", "space_group": "Cm", "property": "point defect", "of": {"defect": "Ga on In's site", "site": ["In", "2a", 0, 0, 0]}, "method": {"name": "r²SCAN supercell at one k-point, searched from several starting structures in PBEsol, corrected for its size, and set against HSE06's band edges, with the energies of the states that are stable or nearly so from a larger supercell of 144 atoms", "program": "VASP 6.6.1, with our DFT code for the band edges and the permittivity, and pydefect 0.10.1 for the correction", "known_error": "This sort of defect wasn't checked systematically, but donors' levels deeper than 0.1 eV were 0.4 eV from measured ones on average, and anion vacancies' 0.6 eV; formation energies were 0.5 eV off for Schottky and Frenkel pairs, nearly all in halides, and a like calculation of neutral oxygen vacancies was 0.8 eV off; those tests had no larger supercell."}, "notes": ["An electron that might trap itself beside it wasn't sought. Only the nearest neighbours are listed, so longer bonds may be left out. An element's sites are numbered in the order in which the structure lists them."], "caution": "Some of these results are doubtful; see the notes after them.", "structure": {"cell": {"a": 12.681, "b": 3.449, "c": 5.992, "beta": 117.93}, "sites": [["In", "2a", 0, 0, 0], ["In", "2a", 0.2441, 0, 0.9068], ["In", "2a", 0.4888, 0, 0.4893], ["Ga", "2a", 0.7457, 0, 0.4176], ["N", "2a", 0.1947, 0, 0.2137], ["N", "2a", 0.4337, 0, 0.0975], ["N", "2a", 0.6827, 0, 0.6624], ["N", "2a", 0.9213, 0, 0.5933]], "relaxed_in": "r²SCAN", "starting_structure": "an ordered model of a disordered alloy, made by putting other elements into a structure from the Materials Project or the Crystallography Open Database and relaxing it with the learned potential PET-OMat"}, "values": {"host_band_gap_eV": 1.01, "stable_charges": [0], "transition_levels": [], "formation_energy_with_fermi_level_at_valence_band_top_eV": {"0": 0.01}, "formation_energy_with_fermi_level_in_mid_gap_eV": 0.01, "growth_for_these_energies": {"chemical_potentials_from_elements_at_0_K_eV": {"Ga": -1.11, "In": 0.0}, "in_equilibrium_with": ["the phases into which the crystal would decompose, in its place", "elemental In", "solid GaN from the Materials Project"]}}, "ground_state": {"method": "r²SCAN", "program": "our DFT code", "energy_above_hull_meV_per_atom": 47, "magnetic_order": "none"}, "notes_on_the_results": {"notes": ["Charges from +2 to −2 were calculated, in a supercell of 72 atoms whose images lie 10.3 Å apart. There, at one mean-value k-point, away from Γ, VASP relaxed 69 defect structures with PBEsol, and then, with r²SCAN, the best at each charge that the defect held. A relaxation stops, often at its first step in the second functional, once it is predicted to gain under 4 meV more in the first or 8 meV in the second, and that gain is counted. One that runs out of steps may have up to 50 meV left. The size correction (after Kumagai and Oba) uses a static permittivity of 11.9 to 13.2 by axis, from our DFT code's perturbation theory with r²SCAN. That functional gives this crystal a direct gap of only 0.33 eV, so the permittivity is a rough one, from a coarse k-mesh that avoids the points of high symmetry. Each of three sites of In had its own search through the charges. The numbers here are for the site In1, on which the defect costs least in r²SCAN, to within 0.1 eV, in mid-gap.", "Aligned by the mean electrostatic potential, HSE06's valence-band top lies 0.49 eV below r²SCAN's, and its conduction-band bottom 0.18 eV above r²SCAN's, whose gap is 0.34 eV with the supercell's settings. Unless it is said below, a deep level stays put while those edges move, so its depth changes by that edge's shift.", "With r²SCAN, VASP also relaxed the states that are stable or nearly so in a larger supercell, of 144 atoms whose images lie 13.2 Å apart, and corrected them likewise. That changed their energies by −0.03 eV at 0. The results include those changes, while the structures and any other state's energy are the first cell's. Counting from the valence-band top, the first cell alone gave no level in the gap.", "The defect is neutral at every Fermi level, with no level in the gap.", "At a charge of 0, it has 4 N at 1.94 to 2.02 Å, where In had 4 N at 2.12 to 2.18 Å.", "By these energies the crystal can't form from N₂ at 1000 K and 1 bar (−1.03 eV for N), so, of the growths that its competing phases allow, the one that needs the least of that gas is taken, whether or not it is the best. These energies put the crystal 47 meV per atom above its competing phases of other formulas, so it is taken as level with them, which narrows the chemical potentials' range or fixes them.", "The levels on the other sites are only for information, and are from r²SCAN's energies in the first supercell, counted from HSE06's valence-band top. On In3 it costs 0.01 eV more in mid-gap, and has no level in the gap. On In2 it costs 0.20 eV more in mid-gap, and has no level in the gap.", "With the Fermi level at the valence-band top, the formation energy is 1.82 eV at a charge of +2. By these runs that charge is never stable, and in a larger cell the defect may not keep it.", "The remaining notes are on the crystal's structure and ground state.", "Another structure of this formula, one from the Materials Project in space group P6_3mc, lies 26 meV per atom below the crystal.", "In r²SCAN, a gap as narrow as this crystal's is often half the real one, or less."]}, "run_times": {"this_property": ["Our DFT code, r²SCAN single point (8 atoms, 80 k-points): 6 s on 4 vCPUs (Intel Xeon 6975P-C).", "Our DFT code, HSE06 single point with band energies (8 atoms, 135 k-points, bands at 1 k-point): 65 s on 16 vCPUs (AMD EPYC).", "Our DFT code, r²SCAN single point with band energies (8 atoms, 225 k-points, bands at 4 k-points): 16 s on 4 vCPUs (Intel Xeon).", "Our DFT code, r²SCAN DFPT permittivity and Born charges with their ground state (8 atoms, 80 k-points): 64 s on 16 vCPUs (AMD EPYC).", "Our DFT code, r²SCAN DFPT Γ-point phonons with their ground state (8 atoms, 80 k-points): 5.4 min on 16 vCPUs (AMD EPYC).", "pydefect, finite-size charge corrections, 68 runs: 2 to 3 s each on 4 vCPUs, summing to 2.4 min.", "Its runs, timed or not, include those on the perfect crystal, and any on an element, but not those behind its hull of competing phases."]}}